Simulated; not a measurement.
{"formula": "C6H6N2O5", "space_group": "P-1", "property": "orbital make-up of the electronic states", "method": {"name": "r²SCAN+rVV10, with Löwdin's projections of the states", "program": "our DFT code", "known_error": "In our tests on 61 crystals, our DFT code and VASP agreed within 0.05 eV on a centre and 1 point on a share nine times in ten, but another choice of orbitals often changes a share by 10 to 60% of itself, and typically moves a centre by 0.1 eV, or by 0.3 for an early metal's d and 0.7 for a metal's p."}, "notes": ["Our DFT code projects the states on free atoms' orbitals, made orthogonal by Löwdin's method, and our own script averages over energy, so counts and shares are approximate.", "A shell's centre is the mean energy of the middle 80% of its filled states, over all its element's atoms, and its marks are the means around their 10% and 90% points. Its count includes its share of the bonds, so a formally empty shell has one too.", "Energies are from the valence-band top, and states are counted down to −12 eV. A shell may have gaps between its marks, so its centre is a mean and needn't be a level. Weight in a distant band can pull a mark far out, and the centre too.", "The shares of the highest filled and the lowest empty state are means over any states that are degenerate with them. Those within 0.3 eV can differ, since a flatter band nearby can outweigh that state.", "The rest of the states lies in shells that aren't named, such as most elements' outer s, or in no orbital, as between the atoms.", "The remaining notes are on the crystal's structure and ground state.", "In a crystal of molecules, the gap in r²SCAN+rVV10 was typically 35 to 45% narrower than by G₀W₀ in our tests."], "caution": "Some of these results are doubtful; see the notes after them.", "structure": {"cell": {"a": 6.821, "b": 7.254, "c": 7.733, "alpha": 80.79, "beta": 74.28, "gamma": 68.97}, "sites": [["C", "2i", 0.0663, 0.2784, 0.2964], ["C", "2i", 0.0931, 0.5724, 0.774], ["C", "2i", 0.1894, 0.8331, 0.835], ["C", "2i", 0.219, 0.3302, 0.3722], ["C", "2i", 0.2271, 0.6303, 0.8424], ["C", "2i", 0.3283, 0.907, 0.9058], ["H", "2i", 0.1079, 0.4187, 0.7731], ["H", "2i", 0.2969, 0.8789, 0.3709], ["H", "2i", 0.3565, 0.5254, 0.8994], ["H", "2i", 0.3544, 0.6466, 0.3985], ["H", "2i", 0.3874, 0.1357, 0.9361], ["H", "2i", 0.4482, 0.2204, 0.5034], ["O", "2i", 0.2141, 0.5022, 0.3593], ["O", "2i", 0.2842, 0.0981, 0.8875], ["O", "2i", 0.349, 0.1796, 0.4462], ["O", "2i", 0.4075, 0.7541, 0.4012], ["O", "2i", 0.4733, 0.7901, 0.9744], ["N", "2i", 0.0325, 0.9705, 0.7677], ["N", "2i", 0.094, 0.0864, 0.298]], "relaxed_in": "r²SCAN+rVV10", "starting_structure": "a measured one from the Crystallography Open Database"}, "values": {"filled_shells": {"C 2p": {"electrons_per_atom": 2.4, "centre_eV": -5.39, "lower_mark_eV": -10.0, "upper_mark_eV": -1.6}, "H 1s": {"electrons_per_atom": 0.5, "centre_eV": -6.67, "lower_mark_eV": -10.2, "upper_mark_eV": -3.9}, "O 2p": {"electrons_per_atom": 4.7, "centre_eV": -3.74, "lower_mark_eV": -8.1, "upper_mark_eV": -1.0}, "N 2p": {"electrons_per_atom": 3.2, "centre_eV": -3.63, "lower_mark_eV": -8.8, "upper_mark_eV": -0.1}}, "shares_within_0.3_eV_of_the_valence_band_top_percent": {"N 2p": 58, "C 2p": 13, "O 2p": 6, "H 1s": 3, "the rest": 19}, "shares_within_0.3_eV_of_the_conduction_band_bottom_percent": {"C 2p": 65, "O 2p": 20, "N 2p": 12, "the rest": 3}, "shares_of_the_highest_filled_state_percent": {"N 2p": 56, "C 2p": 13, "O 2p": 9, "H 1s": 3, "the rest": 19}, "shares_of_the_lowest_empty_state_percent": {"C 2p": 66, "O 2p": 20, "N 2p": 11, "the rest": 3}}, "ground_state": {"method": "r²SCAN+rVV10", "program": "our DFT code", "energy_above_hull_meV_per_atom": 223, "magnetic_order": "none"}, "notes_on_the_results": {"notes": ["What a shell has below the lowest energy that is counted, as in the 2s bands of N, O and F, is left out, so its count can be short. That limit may run through a band here, so the marks and centres of H 1s may depend on it.", "The remaining notes are on the crystal's structure and ground state.", "Its volume ends 8% smaller than in the measured structure from which it began. The calculation leaves out thermal and zero-point expansion."]}, "run_times": {"this_property": ["Our DFT code, r²SCAN+rVV10 single point with density of states (38 atoms, 4×4×4 k-mesh, 576-point k-mesh for the density of states): 74 s on 16 vCPUs (AMD EPYC)."]}}